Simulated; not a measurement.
{"formula": "MnAl2O4", "space_group": "Fd-3m", "property": "dielectric response", "method": {"name": "PBEsol+U (U = 3.9 eV on Mn) perturbation theory, at 0 K, in its magnetic order", "program": "dft", "known_error": "In our tests of PBEsol on magnetic insulators, nearly all with a U, the electronic permittivity was typically 17% above the measured one (17 crystals, whose mean errors ran from 5 to 40%), and the static one typically 15% off, mostly too high, and at worst by about 43% (19, many measured at room temperature)."}, "notes": ["The indices and the reflectance, at normal incidence, hold well below the gap and above the vibrations, and the polarisability is by Clausius and Mossotti's relation.", "Tensors have x along a and y in the plane of a and b, and a Born tensor is that of the atom at its site's listed position, with a row for each direction of the field.", "The listed frequencies are harmonic, at Γ and transverse, with each degenerate set given once. Stability away from Γ wasn't calculated.", "The remaining notes are on the crystal's structure and ground state.", "In our tests on oxides of divalent Mn or Ni, the gap in r²SCAN with a U was mostly too narrow, by up to 1.8 eV.", "r²SCAN+U can choose the wrong magnetic order, or give one to a crystal that really has none."], "structure": {"origin_choice": 2, "cell": {"a": 8.209}, "sites": [["Mn", "8a", 0.125, 0.125, 0.125], ["Al", "16d", 0.5, 0.5, 0.5], ["O", "32e", 0.2665, 0.2665, 0.2665]], "relaxed_in": "r²SCAN+U (U = 1.7 eV on Mn)", "starting_structure": "a calculated one from the Materials Project"}, "values": {"static_permittivity": 9.11, "electronic_permittivity": 3.55, "ionic_permittivity": 5.57, "refractive_index": 1.88, "principal_refractive_indices": [1.883, 1.883, 1.883], "birefringence": 0.0, "reflectance_below_the_gap": 0.094, "electronic_polarisability_Å3_per_formula_unit": 7.61, "static_permittivity_tensor": [[9.11, 0, 0], [0, 9.11, 0], [0, 0, 9.11]], "electronic_permittivity_tensor": [[3.55, 0, 0], [0, 3.55, 0], [0, 0, 3.55]], "born_charges_e": [{"site": "Mn", "mean": 2.11}, {"site": "Al", "mean": 2.93, "tensor": [[2.93, 0.17, 0.17], [0.17, 2.93, 0.17], [0.17, 0.17, 2.93]]}, {"site": "O", "mean": -1.99, "tensor": [[-1.99, -0.14, -0.14], [-0.14, -1.99, -0.14], [-0.14, -0.14, -1.99]]}], "infrared_active_frequencies_cm-1": [223, 452, 537, 626], "permittivity_that_each_adds": [0.57, 3.86, 0.4, 0.74], "other_optical_frequencies_cm-1": [198, 247, 317, 373, 395, 424, 491, 559, 622, 626, 742, 754], "highest_polar_longitudinal_frequency_cm-1": 788}, "measured": ["The measured highest Raman-active phonon that isn't an LO mode is 775 cm⁻¹, at room temperature, by Raman spectroscopy, on a single crystal (D’Ippolito et al., Journal of Raman Spectroscopy, 2015).", "A measured frequency includes anharmonicity, which a harmonic one leaves out, and a mode that the measurement doesn't see can lie higher.", "Measured: refractive index 1.8 (spinel, at 589 nm).", "Measured: refractive index 1.848 (spinel, at 589 nm).", "Measured: refractive index 1.856 (galaxite, spinel, at 589 nm)."], "ground_state": {"method": "r²SCAN+U", "program": "dft", "energy_above_hull_meV_per_atom": 0, "magnetic_order": "antiferromagnetic"}, "notes_on_the_results": {"notes": ["Perturbation theory here doesn't take r²SCAN+U with spin, so the crystal was relaxed again in PBEsol+U, with a U of 3.9 eV on Mn. These results are for that crystal, and the structure that is given is the one from which it began. The new cell is 0.4% larger, and its gap on the k-mesh is 3.31 eV.", "Of the 5.57 that the ions add to the mean permittivity, 3.86 comes from the vibration at 452 cm⁻¹ (kinetic energy 61% Al and 36% O), 0.74 from that at 626 cm⁻¹ (63% O and 36% Al) and 0.57 from that at 223 cm⁻¹ (55% Mn, 23% Al and 22% O). The polar vibrations' mean frequency, weighted by what each adds and taken over inverse squares, is 407 cm⁻¹.", "The lowest optical vibration's kinetic energy is 91% Mn, and the highest one's 100% O.", "The structure's symmetry forbids piezoelectricity."]}, "run_times": {"this_property": ["PBEsol+U single point, 2 runs (14 atoms, spin-polarised): 4 s (4×4×4 k-mesh) and 7 s (7×7×7 k-mesh) on 4 vCPUs (AMD EPYC).", "PBEsol+U relaxation (14 atoms, 4×4×4 k-mesh, spin-polarised, 4 steps): 11 s on 4 vCPUs (AMD EPYC).", "PBEsol+U single point with band energies, 3 runs (14 atoms, 7×7×7 k-mesh, spin-polarised): from 8 s (bands at 9 k-points) to 10 s (bands at 32 k-points) on 4 vCPUs (AMD EPYC), summing to 26 s.", "PBEsol+U DFPT Γ-point phonons, permittivity and Born charges with their ground state (14 atoms, 4×4×4 k-mesh, 4×4×4 k-mesh for the field's response in a reduced basis, spin-polarised): 2.0 min on 16 vCPUs (AMD EPYC).", "Together these used 35 vCPU-minutes."]}}